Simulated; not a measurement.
{"formula": "ZnSn(SO4)2", "space_group": "R-3", "property": "large polarons", "method": {"name": "r²SCAN, by Fröhlich's model and Feynman's solution of it, from the band masses, the Born charges and the vibrations at Γ", "program": "dft", "known_error": "In our tests on six simple semiconductors and halides, the electrons' coupling lay within 20% of the value that follows from measurements in five (listed by Devreese, arXiv:cond-mat/0004497) and was half of it in CuCl (whose measured phonon we took from memory), and holes, edges of d or f bands and compounds of Pb, Bi or Po weren't tested."}, "notes": ["The values leave out spin–orbit coupling.", "The remaining notes are on the crystal's structure and ground state.", "The gap in r²SCAN is typically 20 to 30% too narrow, by our tests."], "caution": "Some of these results are doubtful; see the notes after them.", "structure": {"cell": {"a": 4.791, "c": 21.329}, "sites": [["Zn", "3a", 0, 0, 0], ["Sn", "3b", 0, 0, 0.5], ["S", "6c", 0, 0, 0.2534], ["O", "6c", 0, 0, 0.1835], ["O", "18f", 0.0079, 0.298, 0.7255]], "relaxed_in": "r²SCAN", "starting_structure": "a calculated one from the Alexandria database"}, "values": {"electron_frohlich_coupling": null, "electron_polaron_binding_meV": null, "electron_polaron_mass_m_e": null, "hole_frohlich_coupling": null, "hole_polaron_binding_meV": null, "hole_polaron_mass_m_e": null, "mean_longitudinal_polar_phonon_meV": null}, "ground_state": {"method": "r²SCAN", "program": "dft", "energy_above_hull_meV_per_atom": 65, "magnetic_order": "none"}, "notes_on_the_results": {"notes": ["A vibration at Γ is imaginary, at 100i cm⁻¹, so the crystal would distort. That vibration's kinetic energy is 51% Sn and 39% O. The model can't be solved with that vibration. ε∞, which doesn't depend on the vibrations, is 3.50."]}, "run_times": {"this_property": ["r²SCAN DFPT Γ-point phonons, permittivity and Born charges with their ground state (12 atoms, 81 k-points, further k-points of its own for the field's response): 28 s on 16 vCPUs (Intel Xeon).", "r²SCAN single point with band energies, 2 runs (12 atoms, 81 k-points): 11 s (bands at 1 k-point) and 24 s (bands at 77 k-points) on 4 vCPUs (Intel Xeon).", "r²SCAN single point with band energies (12 atoms, 81 k-points, bands at 393 k-points): 17 s on 16 vCPUs (Intel Xeon).", "Together these used 14 vCPU-minutes."]}}